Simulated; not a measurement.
{"formula": "FrRa2Co2F9", "space_group": "R3m", "property": "band gap", "method": {"name": "HSE06, without phonons or spin–orbit coupling, but for the values that name the coupling", "program": "dft", "known_error": "In our tests on 44 magnetic insulators of 3d metals, HSE06 missed the measured gap, mostly an edge of absorption, by 0.7 eV on average, and was usually too wide."}, "notes": ["The least direct gap is taken within one spin.", "Excitations within a partly filled d shell can absorb light far below this gap.", "That is with the moments along c, and is only an estimate, since a magnet's band edges may be other states in the two methods.", "Coordinates of k are in the reciprocal axes of the conventional cell.", "The remaining notes are on the crystal's structure and ground state.", "Nearly all the compounds of Fr and Ra from which the hull is built are copies of like elements' compounds, so a missing competing phase is likelier than usual.", "r²SCAN+U can choose the wrong magnetic order, or give one to a crystal that really has none."], "values": {"band_gap_eV": 5.15, "gap_type": "between opposite spins", "valence_top_at": "zone-boundary point k = (0.5, 0, 0.5)", "conduction_bottom_at": "Γ", "least_direct_gap_eV": 5.21, "least_direct_gap_at": "zone-boundary point k = (0, 0.5, 1)", "band_gap_with_spin_orbit_eV": 5.15, "sizes_of_the_largest_moments_within_atomic_spheres_μB": {"Co": 2.63}}, "structure": {"cell": {"a": 6.012, "c": 21.69}, "sites": [["Fr", "3a", 0, 0, 0], ["Ra", "3a", 0, 0, 0.2151], ["Ra", "3a", 0, 0, 0.4229], ["Co", "3a", 0, 0, 0.6074], ["Co", "3a", 0, 0, 0.8256], ["F", "9b", 0.1591, 0.8409, 0.544], ["F", "9b", 0.1643, 0.8357, 0.3174], ["F", "9b", 0.1659, 0.8341, 0.7804]], "relaxed_in": "r²SCAN+U (U = 2.3 eV on Co)", "starting_structure": "a guess, made by putting other elements into another crystal's structure, with its cell estimated from like compounds, by learned potentials and a fit to DFT's volumes"}, "ground_state": {"method": "r²SCAN+U", "program": "dft", "energy_above_hull_meV_per_atom": 7, "band_gap_eV": 4.03, "band_gap_with_spin_orbit_eV": 4.02, "magnetic_order": "ferrimagnetic"}, "notes_on_the_results": {"notes": ["The valence top is in the spin of the negative moments, and the conduction bottom in the other.", "Spin–orbit coupling doesn't change the gap in r²SCAN+U on this structure, and so is taken not to change HSE06's.", "The remaining notes are on the crystal's structure and ground state.", "Its opposed Co moments are equal, as in an antiferromagnet, and it counts as ferrimagnetic only because no symmetry relates their sites."]}, "run_times": {"this_property": ["HSE06 single point with band energies (14 atoms, 25 k-points, bands at 5 k-points, spin-polarised): 50 s on 32 vCPUs (Intel Xeon)."]}}